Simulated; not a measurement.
{"formula": "YFeCoB2", "space_group": "I-4m2", "property": "surface energy and work function", "of": {"face": "(0 0 1)", "terminations": ["B, with FeCo at 0.80 Å beneath it as cut", "Y, with B at 1.52 Å beneath it as cut"]}, "method": {"name": "r²SCAN on a slab", "program": "dft", "known_error": "In our r²SCAN tests, work functions were 0.2 eV too low on average and up to 0.7 (37 faces of 16 crystals), and five elements' mean surface energies within 21% of measurement; compounds' are untested."}, "notes": ["The slab has no spin, so any moment that Fe or Co would take up at the face is left out.", "The surface stress is rough: in our test on one face of a metal, it went from 0.8 to 1.9 N/m with the mesh and the thickness.", "The cut breaks 38.6 Y–B (2.96 to 3.12 Å), 15.5 Y–Co (2.93 Å) and 15.5 Y–Fe (2.93 Å) bonds per nm², for the two new faces together.", "The slab's two sides differ, so its energy and stress are their means, and any pair of numbers is in the order of the terminations.", "The slab is bare and stoichiometric. A learned potential (PET-OMat) chose its cut and starting positions, from which r²SCAN relaxed it, with its middle held. A reconstruction may have been missed, and no other thickness was tried.", "The remaining notes are on the crystal's structure and ground state.", "r²SCAN puts the magnetic metals Cr, Fe and Co too low in energy beside many of their compounds, so one that has been made can seem unstable, most of all where that element is among its competing phases."], "caution": "Some of these results are doubtful; see the notes after them.", "structure": {"cell": {"a": 3.597, "c": 9.277}, "sites": [["Y", "2a", 0, 0, 0], ["Fe", "2c", 0, 0.5, 0.25], ["Co", "2d", 0, 0.5, 0.75], ["B", "4e", 0, 0, 0.3363]], "relaxed_in": "r²SCAN", "starting_structure": "a calculated one from the Open Quantum Materials Database", "slab": {"atoms": 15, "thickness_A": 13.9, "surface_cell": {"a": 3.6, "b": 3.6, "gamma": 90.0}}}, "values": {"mean_surface_energy_J_per_m2": 2.05, "work_function_eV": [5.51, 3.57], "mean_tensile_surface_stress_averaged_over_directions_N_per_m": 0.5, "outer_atoms_move_out_from_slab_middle_A": [{"B": -0.17}, {"Y": -0.19}]}, "ground_state": {"method": "r²SCAN", "program": "dft", "energy_above_hull_meV_per_atom": 49, "magnetic_order": "none"}, "notes_on_the_results": {"notes": ["Those differ slightly, which adds to the error of any difference between the runs, and can by itself fail a check.", "Another cut of this face gives 1.96 J/m²."]}, "run_times": {"this_property": ["The learned potential PET-OMat, first guess at the structure, which DFT may not use (5 atoms): 10 s on 4 vCPUs (AMD EPYC).", "The learned potential PET-OMat, screening and relaxations of candidate slabs, 3 runs (at most 112 atoms): from 31 s (1 face) to 3.3 min (12 faces) on 16 vCPUs, summing to 4.4 min.", "r²SCAN relaxation in a fixed cell, 4 runs (cell with vacuum): from 14 s (15 atoms, 121 k-points, 5 steps) to 80 s (30 atoms, 55 k-points, 5 steps) on 16 vCPUs, summing to 2.9 min.", "r²SCAN single point, 4 runs: from 19 s (15 atoms, 256 k-points, cell with vacuum) to 1.9 min (30 atoms, 128 k-points, cell with vacuum) on 16 vCPUs, summing to 3.9 min.", "r²SCAN single point, 3 runs (5 atoms): from 76 s to 2.3 min (both of those: 3,584 k-points) on 4 vCPUs (Intel Xeon), summing to 5.3 min.", "r²SCAN single point (30 atoms, 121 k-points, cell with vacuum): 2.1 min on 16 vCPUs (Intel Xeon).", "Together these used 3.9 vCPU-hours.", "These runs were for 4 cuts of its faces together."]}}